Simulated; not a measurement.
{"formula": "CoNiPt2", "space_group": "P4/mmm", "property": "magnetocrystalline anisotropy and orbital moments", "method": {"name": "r²SCAN with spin–orbit coupling, in the projected form, by second variation, summed by tetrahedra", "program": "dft", "known_error": "On 20 ferromagnetic metals in our tests, given their measured structures and orders, it had the measured easy direction for 16 and the anisotropy constant within a factor of two for 10, but another order can reverse its sign. r²SCAN has no unique form for spins that can tilt. On 60 random magnets with small cells, in the DFT code but with smearing, older PAW data and coarser k-meshes, the spin–orbit part in its multicollinear form, which we trust less, differed from the projected form's by a median of 21%, and had the other sign for 6. In the projected form, second variation came within 10% of self-consistent runs for 56 of the 58 of those that had both."}, "notes": ["The anisotropy field is 2K/M, the magnetic hardness is √(K/μ₀M²), and the bound on the energy product is for a coercivity as large as that field.", "With so heavy an element, second variation can be a third off a self-consistent result.", "The anisotropy is for 0 K, and includes the dipolar energy. We haven't tested the orbital moments against measurements.", "The remaining notes are on the crystal's structure and ground state.", "r²SCAN can give a metal moments that are too large, or that the real one lacks, and can choose the wrong order."], "structure": {"cell": {"a": 3.833, "c": 3.624}, "sites": [["Co", "1a", 0, 0, 0], ["Ni", "1c", 0.5, 0.5, 0], ["Pt", "2e", 0, 0.5, 0.5]], "relaxed_in": "r²SCAN", "starting_structure": "a calculated one from the Alexandria database"}, "values": {"anisotropy_constant_MJ_per_m3": 2.18, "anisotropy_energy_meV_per_magnetic_atom": 0.36, "easy_axis": "c", "direction_is_clear_of_the_k_point_error": true, "anisotropy_field_T": 6.6, "magnetic_hardness_parameter": 2.0, "bound_on_the_energy_product_kJ_per_m3": 137, "spin_magnetisation_T": 0.83, "orbital_moments_μB": {"spins along c": {"Co": 0.113, "Ni": 0.021, "Pt": 0.096}, "spins along a": {"Co": 0.075, "Ni": 0.031, "Pt": 0.099}}}, "ground_state": {"method": "r²SCAN", "program": "dft", "energy_above_hull_meV_per_atom": 0, "magnetic_order": "ferromagnetic"}, "notes_on_the_results": {"notes": ["Spin–orbit coupling is added to the collinear state by second variation. In r²SCAN the spin moments within atomic spheres are Co 2.22, Ni 1.00, Pt 0.39 μB. The magnetic atoms are taken to be those of Co and Ni.", "The easy axis is c. Spins at right angles to it, along a, cost 0.363 meV per magnetic atom more, so K = 2.18 MJ/m³, to within about 0.21 from the k-points and how they are summed.", "In meV per magnetic atom, the energy along a less that along c is made of +0.377 from spin–orbit coupling in second variation with smearing, −0.010 from removing the smearing and −0.005 from the dipolar fields between the atoms (without a sample's shape). Half the change in each element's spin–orbit energy is Co +0.136, Ni −0.206, Pt +0.546. That splits what two elements cause together equally between them, and would add up to the first part if second order were exact.", "Orbital moments are means over a site's atoms, projected on orthogonalised (Löwdin) atomic orbitals, in second variation, and positive where parallel to the atom's spin.", "The dipolar part is summed over the spin density of the run without spin–orbit coupling. It leaves out each atom's field on itself, taking an atom to be all the points that lie nearest to it.", "In its projected form, r²SCAN sees the spin density only along the direction that is being tested, so a tilt of the spins away from that direction has no exchange field.", "The finest k-mesh has 18,522 points. The directions' energies are summed on it by tetrahedra, which have no smearing but converge more slowly with the k-mesh. The density, the spin and orbital moments and the elements' shares have a Gaussian smearing of 0.1 eV. The PAW data and the cutoff, of 627 eV, are the defaults of the DFT code."]}, "run_times": {"this_property": ["r²SCAN single point (4 atoms, 686 k-points, spin-polarised): 31 s on 4 vCPUs (Intel Xeon).", "NumPy and SciPy, dipolar sum over the spin density: 3 s on 4 vCPUs (Intel Xeon).", "r²SCAN single point with force-theorem magnetic anisotropy, continued from the converged state, 2 runs (4 atoms, 686 k-points, spin-polarised): 3.2 min (5,488-point k-mesh for the non-self-consistent bands) and 6.3 min (18,522-point k-mesh for the non-self-consistent bands) on 4 vCPUs (Intel Xeon).", "Together these used 40 vCPU-minutes."]}}